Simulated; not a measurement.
{"material": "amorphous SiO₂/largely crystalline HfO₂ with an oxide layer of 75% Dy and 25% Ge", "family": "dipole layers between amorphous silica and largely crystalline hafnia", "design": {"dopant": "Ge", "codopant": "Dy", "share": 75}, "added_cations_1e14_per_cm2": {"Dy": 5.44, "Ge": 1.81}, "method": "Learned potentials made this structure. NEP89 quenched the two films, and PET-MAD relaxed them, and then, with every mass set to 25 u, melted the middle of the stack at 5000 K, held it at 3200 K for 4.5 ps, cooled it to 1400 K in 9 ps and then to 100 K, and relaxed it. r²SCAN in our DFT code at 500 eV (PAW, Γ point, dipole correction) then relaxed it for up to 12 steps, towards 0.12 eV/Å. Atoms tagged 0 stayed where the potentials put them, and those tagged 2 moved as one body. The undoped stacks' and crystalline oxides' values were calculated beforehand in our DFT code, with the same PAW files. A threshold shift is the vacuum step of a blank, which is the same stack with a layer of HfO₂, less this stack's. The learned potential is poor for open 4f shells, so it melted Y in place of Dy, and only the DFT relaxation tells the two apart. There Dy is trivalent, with its 4f electrons held in the core, so their levels are left out of the gap.", "check_against_measurements": "This method missed its check: for six elements, differences between mean shifts were 0.32 V off, where 0.25 was allowed and predicting no change gives 0.44. That supports a large change's direction, and not its size. The other quantities are unchecked. Measured with Dy alone, in other stacks: about −0.25 V from a 1 nm cap, of which an unknown share reached the interface (Van Elshocht et al., Journal of Vacuum Science and Technology B 27, 209, 2009). No measured shift was compared for Ge.", "limits": "There is no silicon channel, gate metal or fixed charge, and the layer was put at the interface by hand. The potentials have no explicit long-range electrostatics. PET-MAD's energies favour large dipoles more than r²SCAN's do, so it probably exaggerates differences between layers. The slab's free faces can set its gap. The melt's height is fixed by an assumed volume for each oxide, which the added thickness mostly repeats.", "note": "This is one small glass. Its step scatters from glass to glass by 0.6 to 1.2 V, depending on the layer, so only the mean of many is a prediction. A state's shares are as our DFT code divides it among the atoms, and another division would give other shares.", "caution": "Some of these results are doubtful; see the notes after them.", "zero_of_the_shifts": "The blank only adds HfO₂ to HfO₂, which should shift nothing, yet its vacuum step lies 0.26 ± 0.05 V from that of the stack with no layer, for an unknown cause. So the zero of these shifts is unsure by about that much, and those from the blank were mostly more negative than the measured ones.", "threshold_shift_of_all_cells_V": {"mean": -0.312, "standard_error": 0.073, "cells": 125, "mean_from_the_stack_with_no_layer": -0.043}, "r2SCAN": {"vacuum_step_hafnia_less_silica_eV": -2.185, "slab_gap_eV": 4.139, "highest_filled_state_shares": {"Si": 0.03, "O": 0.95, "Hf": 0.01, "Dy": 0.01, "Ge": 0.0}, "lowest_empty_state_shares": {"Si": 0.0, "O": 0.47, "Hf": 0.41, "Dy": 0.03, "Ge": 0.09}, "threshold_shift_V": 0.252, "largest_force_left_eV_per_angstrom": 0.106, "dopants": {"Dy": {"effective_coordination_number": 5.38, "oxygen_bond_angstrom": 2.285, "share_of_its_oxygens_on_Si": 0.28, "share_of_its_oxygens_on_Hf": 0.9}, "Ge": {"effective_coordination_number": 4.53, "oxygen_bond_angstrom": 1.82, "share_of_its_oxygens_on_Si": 0.0, "share_of_its_oxygens_on_Hf": 0.88}}, "Si_O_Si_bridges": 42, "oxygens_on_one_Si": 12, "O_O_bonds": 0}, "structure_from_the_learned_potentials": {"cell_angstrom": [10.5, 10.5, 29.0], "elements": "Si O O O O Si Si O O O Si O Si O O Si Si O Si Si O O O O O O O Si O O Si O O O O O O O Si O Si Si O O Si O Si O O O O Si O O O O Si O O O Si O O Si O O Si O O Si Si Si O Hf Hf O O O O O O O O Hf O Hf O O O O O Hf O Hf O Hf O O O O O Hf Hf O O Hf Hf O O O O O Hf Hf O O O O Hf Hf O O O O Hf Hf O O O O Hf Hf O O Hf Hf O Hf Hf O O O Hf O Dy O O O O O O Dy Dy Dy O Ge Ge Dy O Dy O O O O O", "tags": "000001011011011100101010101100101100001101100101011011011110000110100100221222121111112221212121122121112212111222111122122112111222222112212211111111111111111111111", "positions_angstrom": [[2.89, 8.423, 5.705], [7.888, 6.806, 6.054], [8.286, 2.009, 7.032], [9.665, 8.575, 5.557], [4.387, 8.602, 5.13], [8.992, 2.828, 11.435], [6.776, 9.222, 8.587], [4.19, 3.561, 9.6], [8.997, 7.252, 13.949], [8.072, 8.752, 7.723], [0.379, 10.22, 12.469], [8.436, 3.865, 10.311], [1.938, 3.24, 6.772], [7.168, 0.079, 9.355], [7.115, 9.09, 14.251], [8.95, 5.332, 9.853], [1.843, 8.073, 8.246], [3.144, 2.26, 6.293], [8.408, 8.633, 13.346], [1.388, 6.0, 6.247], [5.974, 2.066, 10.483], [4.971, 0.527, 5.54], [9.349, 5.672, 18.54], [1.742, 9.541, 5.348], [7.875, 6.271, 10.566], [8.966, 5.626, 8.242], [9.576, 9.806, 13.459], [5.834, 3.382, 15.105], [0.643, 9.047, 7.705], [0.4, 2.81, 6.468], [0.548, 1.373, 9.994], [2.182, 4.626, 6.01], [3.769, 8.668, 11.531], [7.16, 4.294, 15.27], [7.006, 9.18, 5.295], [5.868, 2.868, 5.984], [1.496, 6.551, 7.779], [10.315, 5.756, 5.95], [2.3, 8.137, 11.343], [6.372, 8.167, 9.75], [8.16, 8.385, 6.129], [6.896, 0.781, 10.794], [8.281, 1.381, 11.34], [10.125, 0.452, 6.078], [8.85, 5.644, 6.618], [2.17, 1.638, 9.988], [0.329, 9.528, 6.168], [1.92, 8.321, 9.794], [4.987, 1.571, 8.044], [0.008, 2.606, 10.871], [10.436, 5.593, 10.499], [9.874, 1.693, 7.049], [0.211, 0.078, 10.91], [6.184, 10.342, 11.847], [2.157, 7.042, 5.27], [6.107, 7.291, 12.34], [7.094, 7.561, 11.08], [2.121, 4.123, 10.991], [7.083, 6.728, 16.489], [5.635, 9.435, 7.46], [4.702, 1.822, 6.451], [6.578, 3.609, 8.346], [3.113, 8.473, 7.322], [1.169, 5.305, 11.518], [0.855, 0.863, 13.542], [1.97, 3.516, 8.357], [2.636, 3.204, 9.781], [10.328, 1.296, 8.534], [8.047, 4.34, 6.154], [5.466, 2.707, 9.122], [7.188, 3.207, 6.876], [5.518, 9.542, 5.847], [3.542, 2.078, 22.042], [0.041, 0.608, 23.435], [8.325, 5.228, 16.823], [7.037, 2.078, 22.047], [5.286, 4.566, 23.812], [5.292, 7.007, 23.863], [5.203, 8.921, 20.216], [5.293, 9.815, 23.808], [3.96, 6.337, 19.263], [9.801, 1.62, 15.825], [4.784, 10.308, 16.236], [10.191, 9.102, 18.466], [3.431, 0.713, 19.224], [0.349, 6.507, 14.527], [0.038, 4.606, 21.855], [0.036, 7.329, 22.05], [0.046, 9.857, 21.851], [8.851, 3.344, 20.206], [1.794, 9.812, 23.806], [3.357, 4.545, 15.969], [3.538, 4.607, 21.857], [3.413, 4.442, 19.744], [0.039, 2.081, 22.049], [7.048, 9.739, 19.662], [1.13, 7.83, 17.853], [3.539, 7.327, 22.052], [8.787, 4.566, 23.811], [9.327, 9.56, 16.753], [7.044, 7.325, 22.044], [0.276, 10.365, 15.366], [5.507, 7.098, 17.992], [1.819, 3.267, 20.212], [1.793, 1.754, 23.859], [3.542, 0.608, 23.434], [7.041, 4.17, 19.67], [8.785, 7.01, 23.87], [3.643, 8.484, 18.177], [2.049, 0.243, 16.224], [2.377, 2.851, 15.306], [3.545, 9.852, 21.852], [7.04, 5.859, 23.439], [8.788, 3.196, 22.337], [1.621, 5.841, 19.714], [2.1, 8.635, 20.175], [9.083, 3.259, 12.955], [5.828, 1.883, 14.483], [7.038, 0.61, 23.438], [8.789, 8.446, 22.335], [0.262, 0.443, 18.634], [1.787, 4.562, 23.811], [8.793, 9.818, 23.803], [9.914, 5.082, 15.577], [3.907, 1.24, 15.194], [1.789, 8.443, 22.335], [2.976, 3.94, 17.882], [6.568, 8.807, 17.971], [4.875, 3.05, 16.4], [5.287, 1.759, 23.865], [5.288, 3.198, 22.337], [5.292, 8.444, 22.336], [1.783, 7.004, 23.865], [7.04, 9.855, 21.854], [0.034, 5.858, 23.44], [4.989, 9.216, 12.928], [0.927, 8.436, 15.07], [1.79, 3.196, 22.335], [3.536, 5.857, 23.442], [2.093, 6.044, 15.437], [8.787, 1.758, 23.864], [7.04, 4.603, 21.856], [0.041, 4.517, 19.614], [5.22, 3.482, 20.135], [1.982, 1.847, 18.071], [8.237, 8.55, 11.73], [0.25, 3.265, 18.098], [0.685, 5.079, 13.073], [4.505, 7.95, 14.452], [1.263, 8.866, 12.374], [7.629, 3.595, 17.823], [6.028, 6.417, 14.501], [9.125, 1.904, 17.925], [0.154, 3.095, 14.338], [8.782, 8.809, 19.935], [2.39, 7.276, 18.993], [3.599, 9.65, 19.828], [6.878, 10.11, 16.253], [4.804, 4.51, 14.385], [3.003, 8.376, 15.922], [3.731, 0.07, 13.687], [7.369, 0.711, 18.459], [6.618, 5.943, 19.11], [2.138, 6.58, 11.683], [4.475, 6.289, 16.524]]}, "structure_after_r2SCAN": {"cell_angstrom": [10.5, 10.5, 29.0], "elements": "Si O O O O Si Si O O O Si O Si O O Si Si O Si Si O O O O O O O Si O O Si O O O O O O O Si O Si Si O O Si O Si O O O O Si O O O O Si O O O Si O O Si O O Si O O Si Si Si O Hf Hf O O O O O O O O Hf O Hf O O O O O Hf O Hf O Hf O O O O O Hf Hf O O Hf Hf O O O O O Hf Hf O O O O Hf Hf O O O O Hf Hf O O O O Hf Hf O O Hf Hf O Hf Hf O O O Hf O Dy O O O O O O Dy Dy Dy O Ge Ge Dy O Dy O O O O O", "tags": "000001011011011100101010101100101100001101100101011011011110000110100100221222121111112221212121122121112212111222111122122112111222222112212211111111111111111111111", "positions_angstrom": [[2.89, 8.423, 5.705], [7.888, 6.806, 6.054], [8.286, 2.009, 7.032], [9.665, 8.575, 5.557], [4.387, 8.602, 5.13], [9.035, 2.799, 11.4], [6.776, 9.222, 8.587], [4.208, 3.546, 9.598], [9.121, 7.207, 13.892], [8.072, 8.752, 7.723], [0.465, 10.194, 12.395], [8.536, 3.794, 10.218], [1.938, 3.24, 6.772], [7.174, 0.085, 9.331], [7.235, 9.077, 14.196], [8.999, 5.292, 9.826], [1.843, 8.073, 8.246], [3.144, 2.26, 6.293], [8.506, 8.576, 13.297], [1.388, 6.0, 6.247], [6.0, 2.062, 10.488], [4.971, 0.527, 5.54], [9.372, 5.447, 18.486], [1.742, 9.541, 5.348], [7.906, 6.182, 10.574], [8.966, 5.626, 8.242], [9.677, 9.754, 13.393], [5.979, 3.177, 15.0], [0.643, 9.047, 7.705], [0.4, 2.81, 6.468], [0.58, 1.336, 9.972], [2.182, 4.626, 6.01], [3.886, 8.563, 11.467], [7.272, 4.128, 15.185], [7.006, 9.18, 5.295], [5.868, 2.868, 5.984], [1.496, 6.551, 7.779], [10.315, 5.756, 5.95], [2.389, 8.105, 11.306], [6.426, 8.139, 9.742], [8.16, 8.385, 6.129], [6.934, 0.777, 10.772], [8.328, 1.354, 11.311], [10.125, 0.452, 6.078], [8.85, 5.644, 6.618], [2.201, 1.605, 9.953], [0.329, 9.528, 6.168], [1.944, 8.321, 9.789], [4.987, 1.571, 8.044], [0.075, 2.536, 10.926], [10.482, 5.572, 10.468], [9.874, 1.693, 7.049], [0.242, 0.01, 10.84], [6.258, 10.309, 11.819], [2.157, 7.042, 5.27], [6.195, 7.235, 12.313], [7.167, 7.507, 11.042], [2.162, 4.088, 10.98], [7.258, 6.579, 16.323], [5.635, 9.435, 7.46], [4.702, 1.822, 6.451], [6.578, 3.609, 8.346], [3.113, 8.473, 7.322], [1.215, 5.279, 11.476], [0.924, 0.852, 13.449], [1.97, 3.516, 8.357], [2.66, 3.174, 9.758], [10.328, 1.296, 8.534], [8.047, 4.34, 6.154], [5.482, 2.697, 9.12], [7.188, 3.207, 6.876], [5.518, 9.542, 5.847], [3.746, 1.879, 21.825], [0.245, 0.409, 23.218], [8.447, 5.057, 16.677], [7.241, 1.879, 21.829], [5.49, 4.366, 23.595], [5.496, 6.808, 23.646], [5.395, 8.695, 19.992], [5.497, 9.616, 23.591], [4.116, 6.199, 19.018], [9.823, 1.544, 15.689], [4.743, 10.221, 16.106], [10.507, 9.056, 18.48], [3.652, 0.539, 19.05], [0.47, 6.445, 14.481], [0.242, 4.407, 21.638], [0.24, 7.13, 21.832], [0.25, 9.658, 21.634], [9.05, 3.128, 20.008], [1.998, 9.613, 23.589], [3.465, 4.441, 15.77], [3.743, 4.408, 21.639], [3.628, 4.313, 19.529], [0.243, 1.882, 21.832], [7.216, 9.555, 19.406], [1.286, 7.692, 17.658], [3.744, 7.128, 21.835], [8.991, 4.366, 23.593], [9.594, 9.592, 16.832], [7.248, 7.126, 21.826], [0.335, 10.302, 15.276], [5.701, 6.982, 17.754], [2.043, 3.094, 19.996], [1.998, 1.555, 23.641], [3.746, 0.409, 23.216], [7.257, 4.057, 19.471], [8.989, 6.811, 23.653], [3.806, 8.35, 17.973], [2.128, 0.237, 16.087], [2.437, 2.812, 15.066], [3.75, 9.653, 21.634], [7.244, 5.66, 23.222], [8.992, 2.996, 22.12], [1.786, 5.681, 19.534], [2.263, 8.471, 19.955], [9.069, 3.288, 12.904], [6.114, 1.606, 14.562], [7.242, 0.411, 23.22], [8.993, 8.246, 22.117], [0.506, 0.417, 18.684], [1.991, 4.363, 23.594], [8.997, 9.619, 23.586], [10.071, 4.996, 15.512], [3.888, 1.174, 15.061], [1.993, 8.244, 22.117], [3.12, 3.837, 17.685], [6.687, 8.751, 17.678], [4.91, 2.867, 16.221], [5.491, 1.56, 23.648], [5.492, 2.999, 22.12], [5.496, 8.244, 22.119], [1.987, 6.805, 23.647], [7.244, 9.656, 21.637], [0.239, 5.659, 23.223], [5.091, 9.135, 12.865], [1.015, 8.396, 14.987], [1.994, 2.997, 22.118], [3.74, 5.658, 23.225], [2.257, 6.014, 15.308], [8.991, 1.559, 23.647], [7.245, 4.404, 21.638], [0.209, 4.352, 19.424], [5.428, 3.351, 19.916], [2.164, 1.748, 18.015], [8.317, 8.488, 11.685], [0.408, 3.145, 17.893], [0.741, 5.033, 13.023], [4.656, 7.886, 14.412], [1.408, 8.884, 12.343], [7.777, 3.395, 17.66], [6.108, 6.244, 14.399], [9.296, 1.713, 17.826], [0.208, 3.023, 14.225], [8.966, 8.649, 19.732], [2.55, 7.099, 18.764], [3.799, 9.46, 19.61], [6.831, 10.3, 16.036], [4.963, 4.265, 14.205], [3.104, 8.393, 15.798], [3.812, 0.016, 13.552], [7.454, 0.638, 18.366], [6.728, 5.822, 18.936], [2.178, 6.557, 11.663], [4.712, 6.051, 16.32]]}, "notes_on_the_results": {"known_limit": "Where our DFT code holds a lanthanide's 4f shell in the core, it uses pslibrary's PAW files with an added f projector. That projector was set by agreement with VASP, so a repeat in VASP isn't wholly independent. "}, "run_times": ["melt and quench of 2 cells with the learned potential PET-MAD, 64 runs (165 atoms): 2,456 to 5,057 s each on 4 vCPUs (AMD EPYC, Intel Xeon).", "r²SCAN relaxation in our DFT code, 128 runs (165 atoms): 150 to 1,393 s each on 16 vCPUs (AMD EPYC, Intel Xeon).", "HSE06 single point in our DFT code, 3 runs (165 atoms): 461 to 1,679 s each on 16 vCPUs (AMD EPYC, Intel Xeon)."]}